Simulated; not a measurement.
{"formula": "Mg(BH4)2", "space_group": "P4_2nm", "property": "Raman spectrum", "method": {"name": "harmonic modes at Γ, from force constants, Born charges and Raman tensors by perturbation theory in r²SCAN, with Placzek's formula for a powder's areas at 532 nm and 300 K, off resonance", "program": "The DFT code, with our own scripts for the modes, their symmetries and their areas", "known_error": "In our tests on 40 insulators, half of 110 measured Raman lines were met within 1.4%, and nine in ten within 7%; none of those crystals had an imaginary mode at Γ."}, "notes": ["Strongest means of largest area. Widths aren't calculated, and a narrow line may stand taller.", "A mode whose frequency is imaginary or zero has no Raman strength.", "Only a few kinds of bond are examined in naming a mode's motion, so it may also stretch others.", "Polar modes are given at their transverse frequencies, with only the Raman area that is scattered within about 15 cm⁻¹ of those. Their longitudinal and oblique waves scatter at other frequencies, and are left out of the lines, the total and the shares.", "A negative frequency is an imaginary one.", "Stability away from Γ wasn't calculated.", "The remaining notes are on the crystal's structure and ground state.", "The gap in r²SCAN is typically 20 to 30% too narrow, by our tests."], "caution": "Some of these results are doubtful; see the notes after them.", "structure": {"cell": {"a": 5.79, "c": 5.61}, "sites": [["Mg", "2a", 0, 0, 0], ["B", "4c", 0.2358, 0.2358, 0.2617], ["H", "4c", 0.2253, 0.2253, 0.4759], ["H", "4c", 0.3751, 0.3751, 0.185], ["H", "8d", 0.0476, 0.2986, 0.1888]], "relaxed_in": "r²SCAN", "starting_structure": "a calculated one from the Materials Project"}, "values": {"lines_allowed_by_symmetry": 41, "strongest_line_cm-1": null, "strongest_line_percent_of_area": null, "strongest_line_efficiency_1e-9_per_cm_per_sr": null, "total_efficiency_1e-9_per_cm_per_sr": null, "lines": [{"frequency_cm-1": -161, "symmetry": "B1", "area_percent_of_strongest": null, "kinetic_energy_and_motion": "H 98%; turns BH₄ groups"}, {"frequency_cm-1": -93, "symmetry": "E", "area_percent_of_strongest": null, "kinetic_energy_and_motion": "H 93%; turns BH₄ groups"}, {"frequency_cm-1": 94, "symmetry": "B1", "area_percent_of_strongest": null, "kinetic_energy_and_motion": "B 63%, H 37%; shifts BH₄ groups"}, {"frequency_cm-1": 140, "symmetry": "E", "area_percent_of_strongest": null, "kinetic_energy_and_motion": "B 66%, H 31%; shifts BH₄ groups"}, {"frequency_cm-1": 163, "symmetry": "E", "area_percent_of_strongest": null, "kinetic_energy_and_motion": "Mg 56%, H 23%, B 21%"}, {"frequency_cm-1": 207, "symmetry": "A1", "area_percent_of_strongest": null, "kinetic_energy_and_motion": "B 59%, Mg 22%, H 19%; shifts BH₄ groups"}, {"frequency_cm-1": 227, "symmetry": "B2", "area_percent_of_strongest": null, "kinetic_energy_and_motion": "Mg 63%, B 19%, H 18%"}, {"frequency_cm-1": 235, "symmetry": "B2", "area_percent_of_strongest": null, "kinetic_energy_and_motion": "B 56%, Mg 25%, H 19%; shifts BH₄ groups"}, {"frequency_cm-1": 241, "symmetry": "E", "area_percent_of_strongest": null, "kinetic_energy_and_motion": "Mg 59%, B 25%, H 16%"}, {"frequency_cm-1": 288, "symmetry": "A1", "area_percent_of_strongest": null, "kinetic_energy_and_motion": "H 55%, B 23%, Mg 22%"}, {"frequency_cm-1": 373, "symmetry": "E", "area_percent_of_strongest": null, "kinetic_energy_and_motion": "H 47%, B 37%, Mg 16%"}, {"frequency_cm-1": 412, "symmetry": "E", "area_percent_of_strongest": null, "kinetic_energy_and_motion": "H 57%, B 31%"}, {"frequency_cm-1": 459, "symmetry": "B2", "area_percent_of_strongest": null, "kinetic_energy_and_motion": "B 58%, H 36%; shifts BH₄ groups"}, {"frequency_cm-1": 488, "symmetry": "B2", "area_percent_of_strongest": null, "kinetic_energy_and_motion": "H 71%, B 25%; turns BH₄ groups"}, {"frequency_cm-1": 497, "symmetry": "A1", "area_percent_of_strongest": null, "kinetic_energy_and_motion": "H 60%, B 29%"}, {"frequency_cm-1": 507, "symmetry": "B1", "area_percent_of_strongest": null, "kinetic_energy_and_motion": "H 86%; turns BH₄ groups"}, {"frequency_cm-1": 536, "symmetry": "E", "area_percent_of_strongest": null, "kinetic_energy_and_motion": "H 90%; turns BH₄ groups"}, {"frequency_cm-1": 1076, "symmetry": "E", "area_percent_of_strongest": null, "kinetic_energy_and_motion": "H 86%; bends BH₄ groups"}, {"frequency_cm-1": 1087, "symmetry": "A1", "area_percent_of_strongest": null, "kinetic_energy_and_motion": "H 85%; bends BH₄ groups"}, {"frequency_cm-1": 1088, "symmetry": "B2", "area_percent_of_strongest": null, "kinetic_energy_and_motion": "H 86%; bends BH₄ groups"}, {"frequency_cm-1": 1122, "symmetry": "B1", "area_percent_of_strongest": null, "kinetic_energy_and_motion": "H 89%; bends BH₄ groups"}, {"frequency_cm-1": 1125, "symmetry": "E", "area_percent_of_strongest": null, "kinetic_energy_and_motion": "H 88%; bends BH₄ groups"}, {"frequency_cm-1": 1185, "symmetry": "E", "area_percent_of_strongest": null, "kinetic_energy_and_motion": "H 100%; bends BH₄ groups"}, {"frequency_cm-1": 1195, "symmetry": "B1", "area_percent_of_strongest": null, "kinetic_energy_and_motion": "H 100%; bends BH₄ groups"}, {"frequency_cm-1": 1244, "symmetry": "E", "area_percent_of_strongest": null, "kinetic_energy_and_motion": "H 84%, B 16%; bends BH₄ groups"}, {"frequency_cm-1": 1260, "symmetry": "A1", "area_percent_of_strongest": null, "kinetic_energy_and_motion": "H 84%, B 15%; bends BH₄ groups"}, {"frequency_cm-1": 1267, "symmetry": "B2", "area_percent_of_strongest": null, "kinetic_energy_and_motion": "H 88%; bends BH₄ groups"}, {"frequency_cm-1": 1386, "symmetry": "E", "area_percent_of_strongest": null, "kinetic_energy_and_motion": "H 99%; bends BH₄ groups"}, {"frequency_cm-1": 1395, "symmetry": "B2", "area_percent_of_strongest": null, "kinetic_energy_and_motion": "H 99%; bends BH₄ groups"}, {"frequency_cm-1": 1399, "symmetry": "A1", "area_percent_of_strongest": null, "kinetic_energy_and_motion": "H 100%; bends BH₄ groups"}, {"frequency_cm-1": 2379, "symmetry": "E", "area_percent_of_strongest": null, "kinetic_energy_and_motion": "H 99%; stretches B–H symmetrically"}, {"frequency_cm-1": 2387, "symmetry": "B2", "area_percent_of_strongest": null, "kinetic_energy_and_motion": "H 100%; stretches B–H symmetrically"}, {"frequency_cm-1": 2394, "symmetry": "A1", "area_percent_of_strongest": null, "kinetic_energy_and_motion": "H 97%; stretches B–H"}, {"frequency_cm-1": 2408, "symmetry": "E", "area_percent_of_strongest": null, "kinetic_energy_and_motion": "H 91%; stretches B–H antisymmetrically"}, {"frequency_cm-1": 2444, "symmetry": "E", "area_percent_of_strongest": null, "kinetic_energy_and_motion": "H 90%; stretches B–H antisymmetrically"}, {"frequency_cm-1": 2445, "symmetry": "B1", "area_percent_of_strongest": null, "kinetic_energy_and_motion": "H 90%; stretches B–H antisymmetrically"}, {"frequency_cm-1": 2459, "symmetry": "A1", "area_percent_of_strongest": null, "kinetic_energy_and_motion": "H 93%; stretches B–H antisymmetrically"}, {"frequency_cm-1": 2473, "symmetry": "B2", "area_percent_of_strongest": null, "kinetic_energy_and_motion": "H 93%; stretches B–H antisymmetrically"}, {"frequency_cm-1": 2525, "symmetry": "A1", "area_percent_of_strongest": null, "kinetic_energy_and_motion": "H 91%; stretches B–H antisymmetrically"}, {"frequency_cm-1": 2535, "symmetry": "E", "area_percent_of_strongest": null, "kinetic_energy_and_motion": "H 91%; stretches B–H antisymmetrically"}, {"frequency_cm-1": 2551, "symmetry": "B2", "area_percent_of_strongest": null, "kinetic_energy_and_motion": "H 91%; stretches B–H antisymmetrically"}], "optical_modes_by_where_symmetry_allows_them": {"Raman": "6B1 + 10B2", "Raman and infrared": "9A1 + 16E", "neither Raman nor infrared": "6A2"}, "mean_electronic_permittivity": 2.62}, "ground_state": {"method": "r²SCAN", "program": "dft", "energy_above_hull_meV_per_atom": 31, "magnetic_order": "none"}, "notes_on_the_results": {"notes": ["By the unsettled areas, the line of largest area above 50 cm⁻¹, at 2394 cm⁻¹ and of symmetry A1, has an efficiency of 291 × 10⁻⁹ per cm and steradian, and 38% of the area of all the transverse lines above 50 cm⁻¹. Together, they have 757 × 10⁻⁹ per cm and steradian.", "No strongest line or area counts as a value, since the structure is unstable as calculated.", "In the vibration at 2394 cm⁻¹, with the largest move of an atom taken as 0.1 Å, the first-order changes of length include 0.00 to +0.10 Å for B–H (1.20 to 1.22 Å long).", "For the three strongest lines by the unsettled areas, the sites with at least 15% of the kinetic energy are: H3 (89%) in the A1 line at 2394 cm⁻¹; H1 (80%) in the A1 line at 2525 cm⁻¹; H2 (75%) in the A1 line at 2459 cm⁻¹. An element's sites are numbered in the structure's order.", "An imaginary frequency means that in r²SCAN the crystal would distort along that vibration. Moving the atoms along the vibration at 197i cm⁻¹ would lower the space group to P4_2.", "An imaginary mode, A2 at 197i cm⁻¹, isn't Raman-active, and so isn't among the lines.", "The remaining notes are on the crystal's structure and ground state.", "The crystal lies 31 meV per atom above another structure of this formula, one from the Materials Project in space group I-4m2."]}, "run_times": {"this_property": ["r²SCAN DFPT Γ-point phonons, permittivity and Born charges with their ground state (22 atoms, 48 k-points, further k-points of its own for the field's response): 31 s on 16 vCPUs (AMD EPYC).", "r²SCAN DFPT Raman tensors and χ⁽²⁾ with their ground state (22 atoms, 3×3×3 k-mesh, 4×4×4 k-mesh for the density and further k-points of its own for the field's response): 22 s on 16 vCPUs (Intel Xeon).", "Together these used 14 vCPU-minutes."]}}